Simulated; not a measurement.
{"formula": "DyRe2", "space_group": "P6_3/mmc", "property": "electric field gradients and quadrupole couplings", "method": {"name": "r²SCAN", "program": "our DFT code", "known_error": "In our tests on 74 crystals, 83 quadrupole couplings of various elements lay typically 10% from the measured ones, and within 25% four times in five, though small ones can be far off."}, "notes": ["The gradients are for atoms at rest. Vzz is the tensor's principal value of largest size. A coupling is the size of eQVzz/h, for the isotope's tabulated quadrupole moment Q (Stone, IAEA, INDC(NDS)-0833, 2021). A site's number counts its element's sites in the structure's order. The gradients are calculated with harder PAW data than usual, which can change the gradients at elements other than Re by about a tenth.", "Spin–orbit coupling is left out, which can move the gradients at and beside Re. In our tests it moved some heavy elements' by next to nothing, and Bi's in Bi₂Se₃ by over half.", "In our tests on five metals of lanthanides with 4f in the core, each relaxed in both codes, our DFT code's and VASP's gradients at atoms other than the lanthanide and Pt differed by up to a quarter, and small ones and their asymmetries by more.", "Any hyperfine field from the 4f moments of Dy is left out.", "The remaining notes are on the crystal's structure and ground state.", "Dy is calculated as trivalent, with its 4f electrons held in the core, so their moment and levels are left out. Its PAW file is pslibrary's, regenerated with an added f projector that was set by agreement with VASP.", "The ground state's values with spin–orbit coupling are our DFT code's without it, plus the changes that VASP finds in r²SCAN, since our DFT code can't add it with our PAW files that hold 4f electrons in the core."], "structure": {"cell": {"a": 5.394, "c": 8.793}, "sites": [["Dy", "4f", "1/3", "2/3", 0.0617], ["Re", "2a", 0, 0, 0], ["Re", "6h", 0.8293, 0.6586, 0.25]], "relaxed_in": "r²SCAN", "starting_structure": "a calculated one from the Materials Project"}, "values": {"sites": {"Dy": {"Vzz_1e21_V_per_m2": null}, "Re1": {"Vzz_1e21_V_per_m2": -30.0, "asymmetry": 0.0, "Vzz_axis": "along c", "isotope": "187Re", "quadrupole_coupling_size_MHz": 1407, "highest_NQR_line_MHz": 422}, "Re2": {"Vzz_1e21_V_per_m2": -19.2, "asymmetry": 0.45, "Vzz_axis": "at right angles to c", "isotope": "187Re", "quadrupole_coupling_size_MHz": 903, "highest_NQR_line_MHz": 261}}}, "ground_state": {"method": "r²SCAN", "program": "our DFT code", "energy_above_hull_meV_per_atom": 0, "magnetic_order_without_4f_moments": "none"}, "notes_on_the_results": {"notes": ["In 10²¹ V/m², Vzz comes out as +1.43 (asymmetry 0.00) at Dy. That isn't given as a value, since the 4f electrons are frozen as a round shell, which leaves out their own gradient.", "By Löwdin's projections, Re1's d orbitals hold 5.96 electrons, and dxy + dx²−y² − (dxz + dyz)/2 − dz² is +0.11, with z along the axis of Vzz; Re2's d orbitals hold 5.95 electrons, and dxy + dx²−y² − (dxz + dyz)/2 − dz² is +0.15, with z along the axis of Vzz. These counts move charge from anions to cations, so they compare only between sites with like neighbours, and to about 0.03 electron. A positive imbalance makes Vzz more positive, but uneven p orbitals, which aren't counted, often outweigh it."]}, "run_times": {"this_property": ["Our DFT code, r²SCAN single point with electric field gradients (12 atoms, 1,152 k-points, 800 eV cutoff): 44 s on 16 vCPUs (AMD EPYC).", "Our DFT code, r²SCAN single point with electric field gradients (12 atoms, 486 k-points, 800 eV cutoff): 55 s on 4 vCPUs (AMD EPYC).", "Our DFT code, r²SCAN single point (12 atoms, 486 k-points): 24 s on 4 vCPUs (AMD EPYC).", "Together these used 17 vCPU-minutes."]}}